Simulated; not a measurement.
{"formula": "Rb2TcBr5F", "space_group": "I4mm", "property": "effective masses", "method": {"name": "r²SCAN+rVV10 without spin–orbit coupling or phonons, as the bare bands' conductivity masses, averaged over each edge's carriers at 300 K", "program": "The DFT code and BoltzTraP2 26.3.1"}, "notes": ["A carrier's mass is the harmonic mean over directions.", "The distance to the next band is the least at one k-point, among the states within 0.1 eV of the edge.", "The masses are averaged over magnetic domains.", "The moments are held in their order, which a real crystal may have lost at 300 K. Another order, even of nearly the same energy, can halve or double a heavy mass.", "Values are capped at 50 mₑ. A heavier mass is only rough, and the interpolation's noise can make it far too light.", "The remaining notes are on the crystal's structure and ground state.", "Without a U, the gap in r²SCAN+rVV10 of a compound with moments on an open d shell can be several times too narrow.", "r²SCAN+rVV10 can choose the wrong magnetic order, or give one to a crystal that really has none."], "caution": "Some of these results are doubtful; see the notes after them.", "structure": {"cell": {"a": 7.345, "c": 10.057}, "sites": [["Rb", "4b", 0, 0.5, 0], ["Tc", "2a", 0, 0, 0.25], ["Br", "2a", 0, 0, 0.0018], ["Br", "8c", 0.2427, 0.2427, 0.2512], ["F", "2a", 0, 0, 0.4424]], "relaxed_in": "r²SCAN+rVV10", "starting_structure": "a calculated one from the Alexandria database"}, "values": {"electron_mass_mₑ": 14, "electron_masses_by_direction_mₑ": {"in the ab plane": 9.2, "along c": "over 50"}, "electron_density_of_states_mass_mₑ": 11, "effective_density_of_conduction_states_at_300_K_per_cm3": 8.8e+20, "distance_to_the_next_conduction_band_of_its_spin_eV": 0.12, "hole_mass_mₑ": 3.1, "hole_masses_by_direction_mₑ": {"in the ab plane": 3.2, "along c": 3.0}, "hole_density_of_states_mass_mₑ": 4.4, "effective_density_of_valence_states_at_300_K_per_cm3": 2.3e+20, "distance_to_the_next_valence_band_of_its_spin_eV": 0.01}, "ground_state": {"method": "r²SCAN+rVV10", "program": "dft", "energy_above_hull_meV_per_atom": 39, "magnetic_order": "antiferromagnetic"}, "notes_on_the_results": {"notes": ["Electrons: 9.22 mₑ in the ab plane and 190 along c, with a harmonic mean of 13.5. Their density-of-states mass, with all bands and valleys, is 10.7 mₑ. At the edge's own wavevector, the next band of its spin lies 0.35 eV higher. Among the states within 0.1 eV of the edge, that vertical distance falls to about 0.12 eV.", "The magnetic cell is twice as large as the crystal's primitive cell. That folds the bands, so the next band can be the same one, brought from another wavevector."], "on_the_method": {"known_error": "We have no test on magnets or on bands as narrow as its electrons' and holes', whose masses depend strongly on the functional, and whose real carriers often hop as small polarons."}}, "run_times": {"this_property": ["r²SCAN+rVV10 single point with band energies, 6 runs (18 atoms, 72 k-points, spin-polarised): from 19 s (bands at 1 k-point) to 4.2 min (bands at 320 k-points) on 16 vCPUs, summing to 9.3 min.", "BoltzTraP2, band interpolation and Boltzmann transport (18 atoms, 18 bands, 412 irreducible k-points): 5 s on 4 vCPUs (AMD EPYC).", "Together these used 2.5 vCPU-hours."]}}